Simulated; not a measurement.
{"formula": "NbTeBr3", "space_group": "P2/c", "property": "Bader charges", "method": {"name": "r²SCAN+rVV10, with Bader's analysis of the density", "program": "our DFT code", "known_error": "In our tests on over 100 crystals, our DFT code's and VASP's mean charges of an element differed by 0.01 e in the median, and by about 0.3 e at most, in perchlorates, where our DFT code's match a calculation with all the electrons."}, "notes": ["A Bader charge is not an oxidation state: in a salt it's usually smaller, and in an alloy it also counts how the atoms share the space.", "Our own script averages the atoms' charges, and gives any maximum of the density on a bond between two like atoms of a non-metal or metalloid to those atoms.", "The values leave out spin–orbit coupling."], "caution": "The crystal's structure or ground state is in some doubt; see the notes after the results.", "values": {"mean_charges_e": {"Nb": 1.64, "Te": -0.06, "Br": -0.52}, "mean_basin_volumes_Å3": {"Nb": 13.6, "Te": 35.7, "Br": 32.9}}, "structure": {"cell": {"a": 6.655, "b": 7.164, "c": 12.602, "beta": 97.61}, "sites": [["Nb", "4g", 0.0687, 0.1476, 0.1475], ["Te", "4g", 0.1878, 0.434, 0.3044], ["Br", "4g", 0.1518, 0.1799, 0.5456], ["Br", "4g", 0.2539, 0.047, 0.8037], ["Br", "4g", 0.3613, 0.2847, 0.0615]], "relaxed_in": "r²SCAN+rVV10", "starting_structure": "a calculated one from the Materials Project"}, "ground_state": {"method": "r²SCAN+rVV10", "program": "our DFT code", "energy_above_hull_meV_per_atom": 0, "magnetic_order": "none"}, "notes_on_the_results": {"notes": ["The remaining notes are on the crystal's structure and ground state.", "At its size, the gap in r²SCAN+rVV10 is typically 20 to 40% too narrow, by our tests, and can be under half the real one."]}, "run_times": {"this_property": ["Our DFT code, r²SCAN+rVV10 single point with Bader charges (20 atoms, 72 k-points): 22 s on 16 vCPUs (AMD EPYC)."]}}